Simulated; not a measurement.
{"formula": "Mg2TiO4", "space_group": "P4_122", "property": "surface energy and band edges", "of": {"face": "(1 0 0)", "terminations": ["2 O, with 2 Ti at 0.10 Å beneath it as cut", "Mg3TiO4, with 2 O at 1.36 Å and 2 Mg at 1.52 Å beneath it as cut"]}, "method": {"name": "r²SCAN on a slab, with HSE06 for the band edges that are marked so", "program": "dft", "known_error": "In our tests on ten faces, ionisation energies were on average 0.4 eV off in HSE06 and 0.8 in r²SCAN, and up to 1.1 and 1.7 too low (MgO), and seven faces' affinities 0.3 and 0.4 eV off on average, and up to 0.9 and 1.2; the surface energy is untested."}, "notes": ["The band edges are the crystal's own, and leave out the face's states in the gap, which either side may hold.", "The cut breaks 12.0 Ti–O (1.89 to 2.06 Å) and 8.0 Mg–O (1.98 to 2.10 Å) bonds per nm², for the two new faces together.", "The slab's two sides differ, so its energy and stress are their means, and any pair of numbers is in the order of the terminations.", "The slab is bare and stoichiometric. A learned potential (PET-OMat) chose its cut and starting positions, from which r²SCAN relaxed it, with its middle held. A reconstruction may have been missed.", "The remaining notes are on the crystal's structure and ground state.", "In a wide-gap oxide of Ti, V, Nb, Ta, Mo or W, the gap in r²SCAN is typically 0 to 15% below the measured edge of absorption, by our tests."], "caution": "Some of these results are doubtful; see the notes after them.", "values": {"mean_surface_energy_J_per_m2": 1.81, "ionisation_energy_eV": [7.38, 7.17], "electron_affinity_eV": [3.41, 3.2], "ionisation_energy_hse06_eV": [8.07, 7.88], "electron_affinity_hse06_eV": [2.84, 2.65], "filled_surface_states_above_valence_top_eV": 1.22, "mean_tensile_surface_stress_averaged_over_directions_N_per_m": -1.2, "outer_atoms_move_out_from_slab_middle_A": [{"O": 0.02}, {"Ti": -0.41, "Mg": -0.22, "O": -0.01}]}, "structure": {"cell": {"a": 5.978, "c": 8.395}, "sites": [["Mg", "4a", 0, 0.2484, 0], ["Mg", "4c", 0.2521, 0.2521, 0.375], ["Ti", "4b", 0.5, 0.2365, 0], ["O", "8d", 0.0265, 0.2627, 0.7523], ["O", "8d", 0.2607, 0.4831, 0.9834]], "relaxed_in": "r²SCAN", "starting_structure": "a calculated one from the Materials Cloud three-dimensional crystals database, as copied in the data set Massive Atomic Diversity", "slab": {"atoms": 84, "thickness_A": 17.9, "surface_cell": {"a": 5.98, "b": 8.39, "gamma": 90.0}}}, "ground_state": {"method": "r²SCAN", "program": "dft", "energy_above_hull_meV_per_atom": 5, "magnetic_order": "none"}, "notes_on_the_results": {"notes": ["The surface stress isn't converged with thickness: a thinner slab gives -0.6 N/m.", "Another cut of this face gives 1.67 J/m², as the mean of its two sides."]}, "run_times": {"this_property": ["The learned potential PET-OMat, first guess at the structure, which DFT may not use (28 atoms): 8 s on 4 vCPUs (Intel Xeon).", "The learned potential PET-OMat, screening and relaxations of candidate slabs, 4 runs: from 2.4 min (at most 128 atoms, 1 face) to 13 min (at most 128 atoms, 9 faces) on 16 vCPUs (AMD EPYC), summing to 23 min.", "r²SCAN single point, 19 runs: from 21 s (56 atoms, 6 k-points, cell with vacuum) to 14 min (168 atoms, 8 k-points, cell with vacuum) on 16 vCPUs, summing to 49 min.", "r²SCAN single point, 3 runs: from 10 s (28 atoms, 54 k-points) to 24 s (56 atoms, 3×3×3 k-mesh) on 4 vCPUs (AMD EPYC), summing to 48 s.", "r²SCAN relaxation in a fixed cell, 10 runs (cell with vacuum): from 81 s (56 atoms, 6 k-points, 4 steps) to 42 min (168 atoms, 6 k-points, 8 steps) on 16 vCPUs (AMD EPYC), summing to 94 min.", "r²SCAN single point with band energies, 5 runs (cell with vacuum): from 5.6 min (84 atoms, 12 k-points, bands at 29 k-points) to 49 min (168 atoms, 9 k-points, bands at 16 k-points) on 16 vCPUs (AMD EPYC), summing to 1.8 h.", "r²SCAN single point with band energies (28 atoms, 32 k-points, bands at 1 k-point): 9 s on 4 vCPUs (AMD EPYC).", "HSE06 single point, 4 runs: from 30 s (28 atoms, 32 k-points) to 47 min (84 atoms, 4 k-points, cell with vacuum) on 16 vCPUs (AMD EPYC), summing to 72 min.", "HSE06 single point, 2 runs (112 atoms, cell with vacuum): 22 min (4 k-points) and 48 min (6 k-points) on 32 vCPUs (AMD EPYC).", "Together these used 130 vCPU-hours.", "These runs were for 5 cuts of its faces together."]}}